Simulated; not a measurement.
{"material": "amorphous Zr₅₁Si₂₉P₂₀", "family": "amorphous metals", "design": {"base": "Zr", "second": "P", "second_percent": 20, "third": "Si", "third_percent": 29, "fourth": null, "fourth_percent": 0}, "nominal_atomic_percent": {"P": 20.0, "Si": 29.0, "Zr": 51.0}, "method": "One cell of this glass, which learned potentials quenched from the melt and DFT then relaxed. One cell's values scatter about the glass's. So fast a quench leaves more disorder than a real glass has, and the composition may really crystallise or unmix. VASP then calculated the cells in r²SCAN at one k-point, without spin. A cell counts as relaxed if no force is over 0.15 eV/Å. For the moduli, our DFT code relaxed the atoms of this cell further, to a tolerance of 0.01 eV/Å, in r²SCAN at one k-point, at VASP's volume and with spin treated as in VASP. No atom moved by more than 0.05 Å. Our DFT code then relaxed the atoms again under each of six strains, at ±1%. A cell gives no moduli if an atom then moves by over 0.15 Å. One k-point is coarse for a metal, so a finer mesh could move the moduli either way. The moduli are Voigt's averages, an upper bound. Neighbours are counted within the mean of their solid-angle shells (but within 0.4 Å of the sum of their covalent radii for a pair of B or P with B, Si, P or Ge), and their means are over the atoms. The mean bond length averages each kind of bond's median. The formation energy is from the elements' crystals and molecules, whose runs had their own cutoff and k-meshes, with no correction.", "check_against_measurements": {"summary": "Against measurements on amorphous metals, this method's mean error, and its root-mean-square error in a change, were: density 3% high and 9% (31 cases); Young's modulus 9% low and 17% (58 cases, and 2 with no value). Over amorphous materials of all sorts, they were 1% high and 2% for 50 bond lengths, and 1% high and 13% for 53 coordination numbers. No formation energy or thermal conductivity was compared. Magnetisations were compared almost only for alloys rich in Fe, Co and Ni. The spins start parallel, so a dilute alloy can keep a moment here and really be no ferromagnet, as Co₄₅Y₅₅ did, with 0.12 T. Moduli for which DFT relaxed the atoms under strain, as here, weren't compared with measurements. In those that were, a learned potential proposed how the atoms shift, which relaxes them less fully, and so gives stiffer values. So this record's method is probably further below measured moduli, on average, than that comparison shows.", "properties": {"density": {"bar": "missed, with an error in a change of 9%, against a bar of 5.5% and 80% for predicting no change", "least_change_taken_as_resolved": "10%"}, "Young's modulus": {"bar": "unchecked", "least_change_taken_as_resolved": "22%"}}}, "atoms_in_the_cell": {"P": 20, "Si": 29, "Zr": 51}, "density_g_per_cm3": 5.429, "youngs_modulus_gpa": 108.938, "mean_coordination": 10.88, "mean_bond_length_angstrom": 2.973, "formation_energy_ev_per_atom": -0.845, "bulk_modulus_gpa": 113.529, "shear_modulus_gpa": 40.646, "failures": [], "structure_from_the_learned_potential": {"cubic_cell_side_angstrom": 12.321, "positions_angstrom": {"P": [[5.75, 0.772, 8.086], [3.356, 4.037, 1.43], [8.294, 11.794, 6.497], [9.92, 10.27, 11.611], [6.869, 1.352, 12.111], [1.777, 6.732, 2.649], [4.05, 7.231, 12.161], [0.165, 12.001, 7.52], [3.227, 10.615, 9.265], [11.642, 8.758, 8.958], [7.134, 11.26, 2.455], [4.0, 5.229, 5.167], [7.774, 8.445, 7.267], [12.121, 3.864, 2.315], [4.513, 1.864, 3.861], [9.089, 5.364, 3.932], [2.693, 2.087, 7.254], [4.989, 10.401, 5.962], [7.892, 2.338, 4.694], [7.504, 8.446, 12.127]], "Si": [[10.979, 2.735, 0.303], [6.149, 7.827, 9.01], [6.704, 4.329, 1.594], [2.507, 7.321, 7.874], [2.246, 9.985, 4.602], [12.101, 0.662, 11.967], [10.152, 9.792, 4.251], [1.746, 11.404, 2.514], [10.766, 5.263, 0.582], [11.794, 3.646, 7.861], [4.583, 11.12, 0.634], [3.068, 1.763, 11.065], [0.69, 9.499, 0.081], [2.289, 4.043, 10.306], [6.708, 7.367, 3.86], [9.31, 3.481, 8.822], [6.574, 4.117, 9.742], [10.752, 1.767, 4.717], [5.304, 4.758, 7.192], [2.257, 0.859, 4.14], [9.265, 6.035, 10.726], [11.818, 8.415, 5.381], [10.475, 1.721, 10.333], [9.015, 11.349, 9.451], [4.497, 8.649, 4.062], [10.732, 7.424, 1.57], [11.019, 11.249, 2.341], [1.236, 6.145, 9.703], [0.307, 4.72, 5.692]], "Zr": [[8.771, 8.572, 9.784], [3.1, 11.958, 6.77], [1.24, 9.607, 7.297], [1.316, 2.939, 0.241], [5.053, 3.416, 11.918], [0.927, 1.719, 9.306], [7.294, 11.044, 11.772], [10.227, 1.04, 7.528], [8.573, 3.602, 11.844], [5.949, 8.949, 1.751], [4.861, 0.077, 10.46], [8.348, 6.405, 1.665], [12.285, 1.263, 2.468], [5.051, 9.308, 10.918], [6.52, 10.572, 8.197], [9.449, 0.454, 0.557], [3.396, 1.254, 1.57], [7.219, 2.899, 7.211], [2.016, 8.595, 10.325], [9.863, 4.03, 5.986], [2.129, 7.19, 5.13], [10.129, 10.048, 7.073], [11.588, 6.011, 3.657], [11.774, 11.089, 10.022], [0.14, 8.973, 2.696], [11.389, 7.644, 11.318], [7.724, 1.347, 9.76], [2.979, 9.015, 1.677], [12.218, 11.511, 4.897], [9.479, 3.237, 2.658], [11.816, 6.641, 7.519], [0.641, 2.038, 5.984], [2.133, 3.9, 3.654], [4.385, 2.758, 8.868], [7.832, 5.875, 8.113], [4.523, 11.396, 3.471], [2.1, 11.672, 11.799], [5.253, 7.424, 6.393], [4.184, 6.011, 9.61], [9.051, 12.316, 3.961], [6.108, 0.588, 5.55], [6.522, 6.218, 11.496], [6.636, 4.629, 4.558], [1.761, 5.973, 0.192], [6.639, 1.653, 2.309], [4.539, 6.118, 2.514], [9.102, 9.551, 1.733], [7.298, 9.846, 4.845], [11.617, 4.364, 10.445], [9.097, 7.373, 5.417], [2.335, 4.614, 7.396]]}}, "structure_relaxed_by_dft": {"cubic_cell_side_angstrom": 12.302, "positions_angstrom": {"P": [[5.796, 0.687, 8.151], [3.419, 4.032, 1.515], [8.269, 11.858, 6.429], [9.895, 10.468, 11.583], [6.804, 1.381, 12.159], [1.772, 6.743, 2.609], [4.311, 7.195, 12.216], [0.023, 11.91, 7.451], [2.293, 11.043, 9.291], [11.284, 8.72, 8.832], [6.996, 11.232, 2.559], [3.961, 5.166, 5.202], [7.807, 8.434, 7.235], [12.082, 3.764, 2.347], [4.434, 1.86, 3.876], [9.159, 5.263, 3.931], [2.782, 2.064, 7.158], [4.882, 10.365, 6.065], [7.783, 2.291, 4.648], [7.644, 8.399, 12.277]], "Si": [[11.025, 3.005, 0.385], [6.291, 7.853, 8.947], [6.715, 4.318, 1.614], [2.741, 7.4, 7.902], [2.082, 9.858, 4.658], [12.042, 0.899, 11.895], [10.092, 9.737, 4.262], [1.727, 11.363, 2.567], [10.119, 5.673, 12.281], [11.77, 3.592, 7.892], [4.564, 11.084, 0.591], [3.146, 1.742, 11.084], [0.819, 9.355, 12.297], [2.424, 4.058, 10.294], [6.563, 7.368, 3.961], [9.304, 3.61, 8.799], [6.635, 4.082, 9.64], [10.76, 1.742, 4.691], [5.292, 4.631, 7.167], [2.258, 0.874, 4.149], [9.542, 5.942, 9.936], [11.705, 8.29, 5.385], [10.425, 1.852, 10.301], [9.062, 11.404, 9.576], [4.444, 8.638, 4.145], [10.642, 7.43, 1.363], [11.008, 11.25, 2.291], [1.428, 6.3, 9.627], [0.299, 4.748, 5.708]], "Zr": [[8.82, 8.607, 9.805], [2.816, 11.858, 6.71], [1.044, 9.432, 7.412], [1.399, 3.003, 0.292], [5.031, 3.523, 11.867], [1.047, 1.627, 9.261], [7.272, 11.075, 11.895], [10.188, 1.05, 7.592], [8.575, 3.595, 11.813], [5.92, 8.928, 1.81], [4.545, 12.046, 10.252], [8.2, 6.467, 1.923], [0.009, 1.194, 2.454], [5.44, 9.189, 11.005], [6.685, 10.587, 8.227], [9.507, 0.566, 0.517], [3.425, 1.245, 1.551], [7.261, 2.744, 7.212], [2.587, 8.694, 10.451], [9.882, 3.977, 5.964], [2.063, 7.11, 5.152], [10.051, 10.075, 7.025], [11.59, 5.984, 3.56], [11.897, 10.964, 10.025], [0.092, 8.922, 2.649], [11.691, 7.543, 11.048], [7.654, 1.418, 9.846], [2.979, 9.021, 1.744], [12.138, 11.47, 4.863], [9.44, 3.135, 2.678], [11.445, 6.456, 7.639], [0.621, 1.991, 6.023], [2.147, 3.798, 3.701], [4.437, 2.679, 8.866], [7.781, 5.827, 7.857], [4.414, 11.346, 3.549], [1.916, 11.782, 12.003], [5.217, 7.331, 6.419], [4.379, 5.978, 9.583], [9.045, 12.29, 3.915], [6.002, 0.541, 5.546], [6.86, 6.195, 11.378], [6.671, 4.635, 4.628], [2.037, 6.014, 0.122], [6.586, 1.62, 2.351], [4.525, 6.114, 2.598], [9.078, 9.618, 1.777], [7.213, 9.846, 4.911], [11.862, 4.378, 10.45], [8.993, 7.342, 5.296], [2.308, 4.58, 7.476]]}}, "run_times": ["tight r²SCAN relaxation in our DFT code, 6 runs (100 atoms): 17 to 41 s each on 16 vCPUs (AMD EPYC).", "r²SCAN relaxations in our DFT code at a strain of each sign, 14 runs (100 atoms): 34 to 98 s each on 16 vCPUs (AMD EPYC, Intel Xeon)."]}